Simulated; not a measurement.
{"formula": "ZnGeAsP", "space_group": "R3m", "property": "optical response and colour of a metal", "method": {"name": "r²SCAN", "program": "dft", "known_error": "In our tests on 21 metals, its reflectance near 633 nm missed the measured one by 4 percentage points in the median, but by 19 to 28 in copper, TiN and AuAl₂, and in an earlier test by 38 in VN."}, "notes": ["The spectrum is that of independent particles, without local fields or spin–orbit coupling. The free electrons' damping isn't calculated, but taken as 0.1 eV. The transitions between bands are smeared by 0.1 eV, and their lifetimes, which would smooth peaks and dips, are left out.", "A reflectance is a flat surface's at normal incidence, and the colour is that of its mirror reflection in daylight. They and ε are means over polarisations. The film is free-standing and has that mean ε, and the sunlight is AM1.5G. The sphere is far smaller than the wavelength, and a value for a range is a mean over photon energy."], "caution": "Some of these results are doubtful; see the notes after them.", "values": {"unscreened_plasma_energy_of_free_electrons_eV": null, "polarisation_of_plasmon_and_onset": "none, as they are those of the mean ε", "lowest_plasmon_eV": null, "interband_onset_eV": null, "reflectance_percent": {"450 nm": 36, "550 nm": 35, "633 nm": 34, "650 nm": 35}, "permittivity_at_633_nm": {"ε1": 12, "ε2": 6.3}, "interband_ε2": {"0.5 eV": 2.5, "0.75 eV": 1.7, "1 eV": 2.3, "1.25 eV": 4.8, "1.5 eV": 5.2, "2 eV": 6.1, "3 eV": 7.9, "5 eV": 17}, "colour_CIELAB": {"L*": 65, "a*": 1, "b*": -2, "C*": 2}, "sunlight_absorbed_by_an_opaque_piece_percent": 65, "daylight_through_a_10_nm_film_percent": 46, "width_of_hyperbolic_range_eV": 0.0, "absorption_of_a_small_sphere_in_water_um2_per_um3": {"400 to 700 nm": 5.5, "700 to 1350 nm": 2.1}, "mean_interband_ε2_from_800_to_2500_nm": 3.2}, "structure": {"cell": {"a": 3.927, "c": 19.224}, "sites": [["Zn", "3a", 0, 0, 0], ["Ge", "3a", 0, 0, 0.4774], ["As", "3a", 0, 0, 0.8661], ["P", "3a", 0, 0, 0.3593]], "relaxed_in": "r²SCAN", "starting_structure": "a calculated one from the Alexandria database"}, "ground_state": {"method": "r²SCAN", "program": "dft", "energy_above_hull_meV_per_atom": 48, "magnetic_order": "none"}, "notes_on_the_results": {"notes": ["In this method it is a semimetal, whose few free carriers depend on how the Fermi level is smeared. Their plasma energy comes out about 0.6 eV (0.7 across c and 0.5 along c), which is too rough to count as a value, and the plasmon gets none either.", "Up to 8 eV, the mean ε₂ of the transitions between bands has a local peak of 20 at 4.0 eV. It is already over 1 at 0.3 eV, the lowest energy that is looked at, so no onset is given.", "At 633 nm, depending on the polarisation, it reflects 32% across c and 40% along c, a contrast of 9 points by the unrounded values.", "The absorption of a small sphere of it in water has no strong, clear peak between 0.5 and 5 eV, but rises to 30 μm² per μm³ by 5 eV. The sphere's plasmon needs ε₁ near −3.5 and a small ε₂.", "From 4.91 eV to 5.12 eV, ε₁ is negative for one polarisation and positive for another. But to count as hyperbolic it has to be larger in size than ε₂ in both, and no such range is 0.05 eV wide. Within that stretch it comes nearest at 4.98 eV, where ε is 1.3 + 15i across c and −1.8 + 21i along c.", "The remaining notes are on the crystal's structure and ground state.", "Another structure of this formula, one from the Materials Project in space group I2_12_12_1, lies 41 meV per atom below the crystal.", "The ground state's bands, in r²SCAN, touch or overlap only slightly, and that functional can close a real gap."]}, "run_times": {"this_property": ["r²SCAN single point with independent-particle optics (4 atoms, 864 k-points, 25 empty bands): 16 min on 4 vCPUs (AMD EPYC)."]}}